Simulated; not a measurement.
{"formula": "AgZn2AlSe4", "space_group": "I-42m", "property": "point defect", "of": {"defect": "Mn on Zn's site"}, "method": {"name": "HSE06 supercell at one k-point, with the atoms held where r²SCAN left them after a search in PBEsol, and corrected for its size", "program": "VASP 6.6.1, with our DFT code for the band gap and the permittivities, and pydefect 0.10.1 for the correction", "known_error": "Twelve levels of V to Ni in five semiconductors, none an oxide or halide, lay 0.2 eV too near the valence band on average and up to 0.75."}, "notes": ["Charges from +3 to −1 were calculated, in a supercell of 48 atoms whose images lie 10.8 Å apart. There, at one mean-value k-point, away from Γ, VASP relaxed 26 defect structures with PBEsol, and then, with r²SCAN, the best at each charge that the defect held. A relaxation stops, often at its first step in the second functional, once it is predicted to gain under 4 meV more in the first or 8 meV in the second, and that gain is counted. One that runs out of steps may have up to 50 meV left. The size correction (after Kumagai and Oba) uses a static permittivity of 9.0 to 9.3 by axis.", "Where Mn has a partly filled d or f shell, its levels are less sure, since its structures and spins come from semilocal functionals, and a hybrid too can misplace such a shell.", "Only the nearest neighbours are listed, so longer bonds may be left out.", "The remaining notes are on the crystal's structure and ground state.", "r²SCAN puts Cu's and Ag's filled d levels too high, so such a compound's gap is typically 0.6 to 1.1 eV too narrow, and can close."], "values": {"host_band_gap_eV": 2.21, "stable_charges": [0], "transition_levels": []}, "structure": {"cell": {"a": 5.813, "c": 11.202}, "sites": [["Ag", "2a", 0, 0, 0], ["Zn", "4d", 0, 0.5, 0.25], ["Al", "2b", 0, 0, 0.5], ["Se", "8i", 0.2328, 0.2328, 0.3714]], "relaxed_in": "r²SCAN", "starting_structure": "a calculated one, made by putting other elements into a structure from the Materials Project or the Crystallography Open Database and relaxing it with the learned potential PET-OMat"}, "ground_state": {"method": "r²SCAN", "program": "our DFT code", "energy_above_hull_meV_per_atom": 10, "magnetic_order": "none"}, "notes_on_the_results": {"notes": ["VASP then ran HSE06 on three of the defect's structures and on the perfect cell, with the atoms held. Those are the states that were stable in r²SCAN or might become so, with any other spin that lay lowest in PBEsol but that neither of the two could hold, and the hybrid hasn't tested any other charge. The valence-band top is the perfect cell's highest level, moved by r²SCAN's step from its k-point to the true top, and the gap of 2.2 eV is HSE06's by our DFT code.", "The defect is neutral at every Fermi level, with no level found in the gap. No positive state was found to be stable in the gap (though the crossing (+1/0) lies only 0.14 eV inside the valence band). No negative state was found to be stable in the gap.", "Counting from the valence-band top, the study from r²SCAN's energies, in the same gap, has no level in the gap.", "At a charge of 0, with five unpaired electrons and 98% of the atoms' spin on one Mn, it has 4 Se at 2.54 Å, where Zn had 4 Se at 2.47 Å.", "In HSE06 some of the charge is in a band at a charge of +3, so that state is left out."]}, "run_times": {"this_property": ["Our DFT code, r²SCAN single point (8 atoms, 75 k-points): 8 s on 4 vCPUs (Intel Xeon Platinum 8488C).", "Our DFT code, HSE06 single point with band energies (8 atoms, 75 k-points, bands at 3 k-points): 44 s on 16 vCPUs (Intel Xeon).", "Our DFT code, r²SCAN single point with band energies (8 atoms, 5×5×5 k-mesh, bands at 4 k-points): 10 s on 4 vCPUs (Intel Xeon).", "Our DFT code, r²SCAN DFPT Γ-point phonons, permittivity and Born charges with their ground state (8 atoms, 75 k-points, 7×7×7 k-mesh for the density and further k-points of its own for the field's response): 45 s on 16 vCPUs (AMD EPYC).", "pydefect, finite-size charge corrections, 29 runs: 1 to 2 s each on 4 vCPUs (AMD EPYC), summing to 55 s.", "Its runs, timed or not, include those on the perfect crystal, and the semilocal search for the defect's structures."]}}